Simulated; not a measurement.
{"formula": "La2Ag2Sn", "space_group": "Immm", "property": "orbital make-up of the electronic states", "method": {"name": "r²SCAN, with Löwdin's projections of the states", "program": "our DFT code", "known_error": "In our tests on 61 crystals, our DFT code and VASP agreed within 0.05 eV on a centre and 1 point on a share nine times in ten, but another choice of orbitals often changes a share by 10 to 60% of itself, and typically moves a centre by 0.1 eV, or by 0.3 for an early metal's d and 0.7 for a metal's p."}, "notes": ["Our DFT code projects the states on free atoms' orbitals, made orthogonal by Löwdin's method, and our own script averages over energy, so counts and shares are approximate.", "A shell's centre is the mean energy of the middle 80% of its filled states, over all its element's atoms, and its marks are the means around their 10% and 90% points. Its count includes its share of the bonds, so a formally empty shell has one too.", "Energies are from the Fermi level, and states are counted down to −12 eV, or −17 for La 5d, Sn 5s and Sn 5p. A shell may have gaps between its marks, so its centre is a mean and needn't be a level. Weight in a distant band can pull a mark far out, and the centre too.", "Densities of states are of both spins, and are converged to about 5%, except beside narrow peaks and in dips. Those at the Fermi level are averaged over about 0.1 eV, so beside a steep edge they take in its tail.", "The rest of the states lies in shells that aren't named, such as most elements' outer s, or in no orbital, as between the atoms. Most metals' empty p shells aren't projected on, so their neighbours' counts and shares take in part of that weight.", "The d shell of La is wide enough to take in part of the neighbours' states, so its weight in the filled states and at the Fermi level can be too high.", "The f shell of La is empty in the free atom, so its count is mixed in from other states, and its weight in the filled states and at the Fermi level depends much on the projection.", "These states are calculated without spin–orbit coupling, which would split Sn 5p."], "values": {"filled_shells": {"La 5d": {"electrons_per_atom": 2.2, "centre_eV": -1.88, "lower_mark_eV": -5.7, "upper_mark_eV": -0.1}, "La 4f": {"electrons_per_atom": 0.1, "centre_eV": -1.65, "lower_mark_eV": -5.4, "upper_mark_eV": -0.1}, "Ag 4d": {"electrons_per_atom": 9.7, "centre_eV": -5.39, "lower_mark_eV": -5.9, "upper_mark_eV": -4.8}, "Sn 5s": {"electrons_per_atom": 1.4, "centre_eV": -7.52, "lower_mark_eV": -8.3, "upper_mark_eV": -3.4}, "Sn 5p": {"electrons_per_atom": 3.1, "centre_eV": -2.21, "lower_mark_eV": -5.1, "upper_mark_eV": -0.8}}, "states_at_the_fermi_level_per_eV_per_atom": 0.78, "mean_states_per_eV_per_atom_in_ranges_from_the_fermi_level": {"−1.5 to 0 eV": 0.56, "−0.3 to 0 eV": 0.87, "0 to 0.3 eV": 0.83, "0 to 1.5 eV": 1.01}, "shares_at_the_fermi_level_percent": {"La 5d": 71, "Sn 5p": 7, "La 4f": 5, "Ag 4d": 2, "Sn 5s": 1, "the rest": 13}, "states_at_the_fermi_level_per_eV_per_atom_of_its_element": {"La 5d": 1.39, "La 4f": 0.11, "Ag 4d": 0.043, "Sn 5s": 0.039, "Sn 5p": 0.29}}, "structure": {"cell": {"a": 4.614, "b": 6.311, "c": 9.191}, "sites": [["La", "4i", 0, 0, 0.296], ["Ag", "4g", 0, 0.2812, 0], ["Sn", "2b", 0, 0.5, 0.5]], "relaxed_in": "r²SCAN", "starting_structure": "a calculated one from the Alexandria database"}, "ground_state": {"method": "r²SCAN", "program": "our DFT code", "energy_above_hull_meV_per_atom": 90, "magnetic_order": "none"}, "notes_on_the_results": {"notes": ["Within 1.5 eV of the Fermi level the density of states, per eV and atom and averaged over about 0.1 eV, is highest (2.78) at the upper end of that range. Within 1.5 eV of the Fermi level it is lowest (0.31) at −0.65 eV."]}, "run_times": {"this_property": ["Our DFT code, r²SCAN single point with density of states (5 atoms, 10×10×10 k-mesh, 18×18×18 k-mesh for the density of states): 24 s on 16 vCPUs (AMD EPYC)."]}}